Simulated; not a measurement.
{"formula": "Au5In", "space_group": "C2/m", "property": "optical response and colour of a metal", "method": {"name": "r²SCAN", "program": "dft", "known_error": "In our tests on 21 metals, its reflectance near 633 nm missed the measured one by 4 percentage points in the median, but by 19 to 28 in copper, TiN and AuAl₂, and in an earlier test by 38 in VN."}, "notes": ["The spectrum is that of independent particles, without local fields or spin–orbit coupling. The free electrons' damping isn't calculated, but taken as 0.1 eV. The transitions between bands are smeared by 0.1 eV, and their lifetimes, which would smooth peaks and dips, are left out.", "A reflectance is a flat surface's at normal incidence, and the colour is that of its mirror reflection in daylight. They and ε are means over polarisations. The film is free-standing and has that mean ε, and the sunlight is AM1.5G. The sphere is far smaller than the wavelength, and a value for a range is a mean over photon energy.", "r²SCAN puts the filled d bands of Au too high, so any transitions from them begin too low, in a true metal by some tenths of an eV.", "The lowest plasmon is taken as the first energy at which ε₁ rises through zero with an ε₂ under 2, or under 5 if that zero is sharp."], "values": {"unscreened_plasma_energy_of_free_electrons_eV": 8.18, "least_unscreened_plasma_energy_over_polarisations_eV": 8.05, "polarisation_of_plasmon_and_onset": "none, as they are those of the mean ε", "lowest_plasmon_eV": null, "interband_onset_eV": null, "reflectance_percent": {"450 nm": 56, "550 nm": 67, "633 nm": 75, "650 nm": 77}, "permittivity_at_633_nm": {"ε1": -13, "ε2": 8.6}, "interband_ε2": {"0.5 eV": 63, "0.75 eV": 33, "1 eV": 15, "1.25 eV": 6.9, "1.5 eV": 5.0, "2 eV": 7.8, "3 eV": 7.4, "5 eV": 4.8}, "plasmonic_quality_−ε1/ε2_at_633_nm": 1.5, "colour_CIELAB": {"L*": 86, "a*": 2, "b*": 10, "C*": 10}, "sunlight_absorbed_by_an_opaque_piece_percent": 21, "daylight_through_a_10_nm_film_percent": 39, "width_of_hyperbolic_range_eV": 0.0, "absorption_of_a_small_sphere_in_water_um2_per_um3": {"400 to 700 nm": 26, "700 to 1350 nm": 1.7}, "mean_interband_ε2_from_800_to_2500_nm": 20}, "structure": {"cell": {"a": 9.423, "b": 4.134, "c": 5.91, "beta": 109.4}, "sites": [["Au", "2a", 0, 0, 0], ["Au", "4i", 0.3295, 0, 0.669], ["Au", "4i", 0.3379, 0, 0.1674], ["In", "2c", 0, 0, 0.5]], "relaxed_in": "r²SCAN", "starting_structure": "a calculated one from the Alexandria database"}, "ground_state": {"method": "r²SCAN", "program": "dft", "energy_above_hull_meV_per_atom": 5, "magnetic_order": "none"}, "notes_on_the_results": {"notes": ["The free electrons' plasma energy is 8.18 eV (8.3 along b, 8.1 nearly perpendicular to the ab plane and 8.0 at 5° from a). The mean ε₁ first rises through zero at 4.87 eV, but with an ε₂ of 4.8 that is too damped to count as a plasmon. With such a loss a zero counts only if its width is under a fifth of its energy, and this one's width is more than that energy. The mean ε has no plasmon up to 23 eV.", "Up to 8 eV, the mean ε₂ of the transitions between bands has a local peak of 7.9 at 2.2 eV. It is already over 1 at 0.3 eV, the lowest energy that is looked at, so no onset is given.", "The absorption of a small sphere of it in water has no strong, clear peak between 0.5 and 5 eV, but rises to 70 μm² per μm³ by 5 eV. The sphere's plasmon needs ε₁ near −3.5 and a small ε₂.", "From 4.71 eV to 5.05 eV, ε₁ is negative for one polarisation and positive for another, and that is the widest of several such stretches. But to count as hyperbolic it has to be larger in size than ε₂ in both, and no such range is 0.05 eV wide. Within that stretch it comes nearest at 4.89 eV, where ε is −0.20 + 4.8i along a and 0.19 + 4.8i along b."]}, "run_times": {"this_property": ["r²SCAN single point with independent-particle optics (6 atoms, 576 k-points, 89 bands, k·p interpolation between the k-points): 87 s on 4 vCPUs (AMD EPYC)."]}}